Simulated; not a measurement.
{"formula": "BaAg4Al9", "space_group": "I4/mcm", "property": "optical response and colour of a metal", "method": {"name": "r²SCAN", "program": "dft", "known_error": "In our tests on 21 metals, its reflectance near 633 nm missed the measured one by 4 percentage points in the median, but by 19 to 28 in copper, TiN and AuAl₂, and in an earlier test by 38 in VN."}, "notes": ["The spectrum is that of independent particles, without local fields or spin–orbit coupling. The free electrons' damping isn't calculated, but taken as 0.1 eV. The transitions between bands are smeared by 0.1 eV, and their lifetimes, which would smooth peaks and dips, are left out.", "A reflectance is a flat surface's at normal incidence, and the colour is that of its mirror reflection in daylight. They and ε are means over polarisations. The film is free-standing and has that mean ε, and the sunlight is AM1.5G. The sphere is far smaller than the wavelength, and a value for a range is a mean over photon energy.", "r²SCAN puts the filled d bands of Ag too high, so any transitions from them begin too low, in a true metal by some tenths of an eV.", "The lowest plasmon is taken as the first energy at which ε₁ rises through zero with an ε₂ under 2, or under 5 if that zero is sharp. The strongest peak of energy loss can lie far higher. Over 8 eV ε₁ often grazes zero, so the plasmon can be many eV wide, and another zero could have counted. Its energy hasn't been tested against measurement."], "values": {"unscreened_plasma_energy_of_free_electrons_eV": 4.37, "least_unscreened_plasma_energy_over_polarisations_eV": 3.91, "polarisation_of_plasmon_and_onset": "along c", "lowest_plasmon_eV": 12.97, "interband_onset_eV": null, "reflectance_percent": {"450 nm": 67, "550 nm": 70, "633 nm": 70, "650 nm": 70}, "permittivity_at_633_nm": {"ε1": -13, "ε2": 25}, "interband_ε2": {"0.5 eV": 131, "0.75 eV": 87, "1 eV": 59, "1.25 eV": 40, "1.5 eV": 32, "2 eV": 24, "3 eV": 14, "5 eV": 3.3}, "plasmonic_quality_−ε1/ε2_at_633_nm": 0.54, "colour_CIELAB": {"L*": 87, "a*": -1, "b*": 1, "C*": 2}, "sunlight_absorbed_by_an_opaque_piece_percent": 27, "daylight_through_a_10_nm_film_percent": 17, "width_of_hyperbolic_range_eV": 0.0, "absorption_of_a_small_sphere_in_water_um2_per_um3": {"400 to 700 nm": 12, "700 to 1350 nm": 3.0}, "mean_interband_ε2_from_800_to_2500_nm": 64}, "structure": {"cell": {"a": 8.95, "c": 13.128}, "sites": [["Ba", "4a", 0, 0, 0.25], ["Ag", "16l", 0.1739, 0.6739, 0.1238], ["Al", "4d", 0, 0.5, 0], ["Al", "16k", 0.0666, 0.2042, 0], ["Al", "16l", 0.1215, 0.6215, 0.3233]], "relaxed_in": "r²SCAN", "starting_structure": "a calculated one from the Alexandria database"}, "ground_state": {"method": "r²SCAN", "program": "dft", "energy_above_hull_meV_per_atom": 5, "magnetic_order": "none"}, "notes_on_the_results": {"notes": ["The free electrons' plasma energy is 4.37 eV (3.9 across c and 5.2 along c). The plasmon is given for light polarised along c, where the crystal conducts best. With the transitions between bands, the lowest plasmon lies at 12.97 eV, where that polarisation's ε₁ rises through zero and ε₂, with the free electrons' part, is 0.72.", "For light polarised along c, the ε₂ of the transitions between bands is already over 1 at 0.3 eV, the lowest energy that is looked at, so no onset is given. A clear window, in which it stays under 1 just above the plasmon, is looked for only where the plasmon lies under 5 eV.", "At 633 nm, depending on the polarisation, it reflects 66% across c and 76% along c, a contrast of 10 points.", "The absorption of a small sphere of it in water has no strong, clear peak between 0.5 and 5 eV, but rises to 127 μm² per μm³ by 5 eV. The sphere's plasmon needs ε₁ near −3.5 and a small ε₂."]}, "run_times": {"this_property": ["r²SCAN single point with independent-particle optics (28 atoms, 5×5×5 k-mesh, 276 bands, k·p interpolation between the k-points): 48 s on 16 vCPUs (AMD EPYC)."]}}